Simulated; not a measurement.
{"formula": "Ag2Mg3F8", "space_group": "C2/m", "property": "dielectric response", "method": {"name": "r²SCAN perturbation theory, at 0 K", "program": "dft", "known_error": "In our tests against measurements, in r²SCAN, electronic permittivities under 5, in transition metals' compounds, were typically 10% off (4 crystals), and static ones under 20 were 4% off (85, mostly measured at room temperature)."}, "notes": ["The indices and the reflectance, at normal incidence, hold well below the gap and above the vibrations, and the polarisability is by Clausius and Mossotti's relation. A single permittivity is a mean over directions, and the single index and the reflectance follow from the mean electronic permittivity. The principal indices are listed lowest first, and the birefringence is their spread.", "Tensors have x along a and y in the plane of a and b, and a Born tensor is that of the atom at its site's listed position, with a row for each direction of the field. An element's sites are numbered in the structure's order.", "The listed frequencies are harmonic, at Γ and transverse, with each degenerate set given once. Stability away from Γ wasn't calculated.", "The remaining notes are on the crystal's structure and ground state.", "r²SCAN puts Cu's and Ag's filled d levels too high, so such a compound's gap is typically 1 to 2 eV too narrow, and can close."], "caution": "The crystal's structure or ground state is in some doubt; see the notes after the results.", "structure": {"cell": {"a": 11.486, "b": 6.135, "c": 5.23, "beta": 71.46}, "sites": [["Ag", "4i", 0.2755, 0, 1.1605], ["Mg", "2a", 0, 0, 0], ["Mg", "4h", 0, 0.2594, 0.5], ["F", "4i", 0.0916, 0, 0.6008], ["F", "4i", 0.3984, 0, 0.4462], ["F", "8j", 0.0969, 0.2212, 0.1163]], "relaxed_in": "r²SCAN", "starting_structure": "a calculated one from the Alexandria database"}, "values": {"static_permittivity": 5.45, "electronic_permittivity": 2.2, "ionic_permittivity": 3.25, "refractive_index": 1.48, "principal_refractive_indices": [1.474, 1.483, 1.491], "birefringence": 0.017, "reflectance_below_the_gap": 0.038, "electronic_polarisability_Å3_per_formula_unit": 11.9, "static_permittivity_tensor": [[5.33, 0, -0.28], [0, 5.46, 0], [-0.28, 0, 5.55]], "electronic_permittivity_tensor": [[2.22, 0, -0.01], [0, 2.2, 0], [-0.01, 0, 2.18]], "born_charges_e": [{"site": "Ag", "mean": 1.3, "tensor": [[1.47, 0, -0.04], [0, 1.2, 0], [-0.06, 0, 1.22]]}, {"site": "Mg1", "mean": 2.03, "tensor": [[2.09, 0, 0.22], [0, 1.93, 0], [0.12, 0, 2.06]]}, {"site": "Mg2", "mean": 2.01, "tensor": [[1.91, 0, -0.13], [0, 2.08, 0], [-0.04, 0, 2.03]]}, {"site": "F1", "mean": -1.08, "tensor": [[-0.99, 0, 0.12], [0, -1.0, 0], [0.12, 0, -1.24]]}, {"site": "F2", "mean": -1.07, "tensor": [[-1.23, 0, -0.22], [0, -1.04, 0], [-0.26, 0, -0.94]]}, {"site": "F3", "mean": -1.09, "tensor": [[-1.1, -0.09, 0.08], [-0.06, -1.11, 0.12], [0.09, 0.11, -1.05]]}], "infrared_active_frequencies_cm-1": [88, 99, 132, 177, 199, 221, 230, 259, 290, 290, 354, 378, 408, 418, 438, 450, 454, 489], "permittivity_that_each_adds": [0.31, 0.49, 0.45, 0.15, 0.19, 0.0, 0.04, 0.08, 0.08, 0.11, 0.19, 0.03, 0.1, 0.38, 0.27, 0.29, 0.02, 0.07], "other_optical_frequencies_cm-1": [65, 80, 95, 122, 151, 202, 210, 250, 262, 290, 310, 336, 359, 387, 421, 428, 439, 492], "highest_polar_longitudinal_frequency_cm-1": 575}, "ground_state": {"method": "r²SCAN", "program": "dft", "energy_above_hull_meV_per_atom": 64, "magnetic_order": "none"}, "notes_on_the_results": {"notes": ["Of the 3.25 that the ions add to the mean permittivity, 0.49 comes from the vibration at 99 cm⁻¹ (kinetic energy 47% Ag, 39% F and 14% Mg), 0.45 from that at 132 cm⁻¹ (52% F, 36% Ag and 12% Mg) and 0.38 from that at 418 cm⁻¹ (51% F and 49% Mg). The lowest vibration that adds 0.1 or more is at 88 cm⁻¹ (48% Ag, 32% F and 20% Mg), and adds 0.31. The polar vibrations' mean frequency, weighted by what each adds and taken over inverse squares, is 154 cm⁻¹.", "The lowest optical vibration's kinetic energy is 84% Ag and 12% F, and the highest one's 60% Mg and 40% F.", "The structure's symmetry forbids piezoelectricity.", "The remaining notes are on the crystal's structure and ground state.", "The crystal's relaxation moved far from the starting structure."]}, "run_times": {"this_property": ["r²SCAN DFPT Γ-point phonons, permittivity and Born charges with their ground state (13 atoms, 60 k-points, further k-points of its own for the field's response): 68 s on 16 vCPUs (Intel Xeon)."]}}